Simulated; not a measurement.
{"formula": "Sc3IrZn3Ge2", "space_group": "P-62m", "property": "electric field gradients and quadrupole couplings", "method": {"name": "r²SCAN", "program": "dft", "known_error": "These runs use's own PAW data, which differ from the ground state's."}, "notes": ["The gradients are for atoms at rest. Vzz is the tensor's principal value of largest size. A coupling is the size of eQVzz/h, for the isotope's tabulated quadrupole moment Q (Stone, IAEA, INDC(NDS)-0833, 2021).", "Spin–orbit coupling is left out, which can move the gradients at and beside Ir. In our tests it moved some heavy elements' by next to nothing, and Bi's in Bi₂Se₃ by over half."], "caution": "Some of these results are doubtful; see the notes after them.", "values": {"sites": {"Sc": {"Vzz_1e21_V_per_m2": 1.34, "asymmetry": 0.7, "isotope": "45Sc", "quadrupole_coupling_size_MHz": 7.11, "highest_NQR_line_MHz": 1.45}, "Ir": {"Vzz_1e21_V_per_m2": 3.76, "asymmetry": 0.0, "Vzz_axis": "along c", "isotope": "191Ir", "quadrupole_coupling_size_MHz": 74.2, "highest_NQR_line_MHz": 37.1}, "Zn": {"Vzz_1e21_V_per_m2": -3.8, "asymmetry": 0.76, "isotope": "67Zn", "quadrupole_coupling_size_MHz": 11.2, "highest_NQR_line_MHz": 3.09}, "Ge": {"Vzz_1e21_V_per_m2": -6.86, "asymmetry": 0.0, "isotope": "73Ge", "quadrupole_coupling_size_MHz": 32.5, "highest_NQR_line_MHz": 5.41}}}, "structure": {"cell": {"a": 6.646, "c": 4.047}, "sites": [["Sc", "3f", 0.4088, 0, 0], ["Ir", "1a", 0, 0, 0], ["Zn", "3g", 0.7581, 0, 0.5], ["Ge", "2d", "1/3", "2/3", 0.5]], "relaxed_in": "r²SCAN", "starting_structure": "a guess, made by putting other elements into another crystal's structure, and relaxing or resizing it with learned potentials"}, "ground_state": {"method": "r²SCAN", "program": "dft", "energy_above_hull_meV_per_atom": 0, "magnetic_order": "none"}, "notes_on_the_results": {"notes": ["At Ir, a coarser mesh of k-points changes the gradient by 6%.", "By Löwdin's projections in the DFT code, Ir's d orbitals hold 8.42 electrons, and dxy + dx²−y² − (dxz + dyz)/2 − dz² is −0.04, with z along the axis of Vzz. These counts move charge from anions to cations, so they compare only between sites with like neighbours, and to about 0.03 electron. A positive imbalance makes Vzz more positive, but uneven p orbitals, which aren't counted, often outweigh it.", "The gradient at Ir is less sure than the known error says.", "At Sc, Zn and Ge, a coarser mesh of k-points may change the gradient by up to a quarter, or by 0.04 × 10²¹ V/m² where it is small."]}, "run_times": {"this_property": ["r²SCAN single point with electric field gradients (9 atoms, 2,940 k-points): 54 s on 4 vCPUs (Intel Xeon).", "r²SCAN single point with electric field gradients on a coarser k-mesh as a check (9 atoms, 1,600 k-points): 40 s on 4 vCPUs (Intel Xeon).", "r²SCAN single point (9 atoms, 768 k-points): 30 s on 4 vCPUs (AMD EPYC).", "Together these used 8.3 vCPU-minutes."]}}